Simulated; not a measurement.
{"formula": "C16H20AuN4NaO4S6", "space_group": "P-1", "property": "spin–orbit splittings at the band edges", "method": {"name": "r²SCAN with spin–orbit coupling", "program": "dft", "known_error": "In our tests on 11 semiconductors with no atom heavier than tellurium, r²SCAN's split-off energies were typically 5% under the measured ones (in Carrier and Wei, arXiv:cond-mat/0403409), while its gaps are usually too narrow, and its spin splittings have had only one test against measurement (Sakano et al., arXiv:1205.3005)."}, "notes": ["The bands, and so the gap, were made self-consistent with spin–orbit coupling, with no atom moved.", "The crystal has an inversion, which with time reversal keeps every level twofold, so no band's spins are split.", "Coordinates of k are in the reciprocal axes of the conventional cell.", "The remaining notes are on the crystal's structure and ground state.", "In our tests on compounds of Rh, Ir, Pd, Pt or Au with oxygen or a halogen, the gap in r²SCAN+rVV10 was typically 30 to 50% narrower than HSE06's, which may itself be too wide."], "values": {"r²SCAN_gap_without_the_coupling_eV": 1.55, "r²SCAN_gap_with_the_coupling_eV": 1.54, "valence_top_at": "zone-boundary point k = (0.5, −0.5, 0)", "conduction_bottom_at": "zone-boundary point k = (0.5, −0.5, 0)", "valence_spin_splitting_meV": 0, "valence_spin_splitting_coefficient_α_eV_Å": 0, "conduction_spin_splitting_meV": 0, "conduction_spin_splitting_coefficient_α_eV_Å": 0}, "structure": {"cell": {"a": 7.26, "b": 9.083, "c": 9.941, "alpha": 64.23, "beta": 77.7, "gamma": 87.15}, "sites": [["Na", "1a", 0, 0, 0], ["Au", "1b", 0, 0, 0.5], ["C", "2i", 0.0169, 0.5554, 0.3088], ["C", "2i", 0.053, 0.3911, 0.3673], ["C", "2i", 0.163, 0.669, 0.2762], ["C", "2i", 0.2003, 0.3524, -0.0014], ["C", "2i", 0.2348, 0.3365, 0.3989], ["C", "2i", 0.3249, 0.7914, 0.8897], ["C", "2i", 0.3456, 0.6144, 0.3064], ["C", "2i", 0.3794, 0.4466, 0.3698], ["O", "2i", 0.1993, 0.2135, 0.9678], ["O", "2i", 0.2647, 0.9548, 0.845], ["N", "2i", 0.1554, 0.833, 0.213], ["N", "2i", 0.4709, 0.7389, 0.2652], ["H", "2i", 0.1214, 0.4028, 0.711], ["H", "2i", 0.1075, 0.3217, 0.1099], ["H", "2i", 0.1486, 0.4597, 0.9122], ["H", "2i", 0.2043, 0.7041, 0.931], ["H", "2i", 0.2613, 1.0039, 0.7369], ["H", "2i", 0.3011, 0.2299, 0.8798], ["H", "2i", 0.342, 0.3837, 0.0032], ["H", "2i", 0.3989, 0.7636, 0.982], ["H", "2i", 0.4221, 0.779, 0.7952], ["H", "2i", 0.5157, 0.4045, 0.3954], ["S", "2i", 0.1299, 0.7467, 0.5996], ["S", "2i", 0.2829, 0.1283, 0.4722], ["S", "2i", 0.3613, 0.9072, 0.1967]], "relaxed_in": "r²SCAN+rVV10", "starting_structure": "a measured one from the Crystallography Open Database"}, "ground_state": {"method": "r²SCAN+rVV10", "program": "dft", "energy_above_hull_meV_per_atom": 215, "magnetic_order": "none"}, "notes_on_the_results": {"notes": ["Without the coupling, neither edge is a threefold level that lies clear of the other bands, so no split-off energy is given."]}, "run_times": {"this_property": ["r²SCAN single point, 2 runs (52 atoms): 15 s (24 k-points) and 33 s (80 k-points) on 16 vCPUs (AMD EPYC).", "r²SCAN single point with band energies, 3 runs (52 atoms, 24 k-points): from 14 s (bands at 24 k-points) to 23 s (bands at 77 k-points) on 16 vCPUs (AMD EPYC), summing to 55 s.", "r²SCAN+SOC single point with band energies (52 atoms, 24 k-points, with a search for the band edges over many further k-points): 36 s on 16 vCPUs (AMD EPYC).", "Together these used 37 vCPU-minutes."]}}